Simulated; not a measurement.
{"formula": "Gd3Mg3AuTl2", "space_group": "P-62m", "property": "Mössbauer parameters", "of": {"nucleus": "197Au"}, "method": {"name": "r²SCAN", "program": "dft", "known_error": "Those of linear gold(I) were 11 to 38% too small, and those of square-planar gold(III) up to 1.9 mm/s off, most of all where the measured one is near zero. These runs use the DFT code's usual PAW data, as the ground state did."}, "notes": ["The hyperfine field rests on the calculated magnetic order, leaves out its orbital and dipolar parts, which can be as large, and isn't given as a value. It has hardly been tested at this nucleus, and may be several times off.", "Spin–orbit coupling is left out, which can move the gradients at and beside Gd, Au and Tl. In our tests it moved some heavy elements' by next to nothing, and Bi's in Bi₂Se₃ by over half.", "The gradients are those of the magnetic state, whose order, uneven filling of the orbitals or slight distortion can give a site a gradient or an asymmetry that the structure's symmetry forbids.", "The line was fitted to shifts from −1.47 to +2.45 mm/s, so one outside that range may be further off.", "The remaining notes are on the crystal's structure and ground state.", "r²SCAN can choose the wrong magnetic order in a metal."], "values": {"sites": {"Au": {"isomer_shift_mm_per_s": null, "quadrupole_splitting_mm_per_s": 0.12, "contact_hyperfine_field_T": null}}}, "structure": {"cell": {"a": 7.567, "c": 4.521}, "sites": [["Gd", "3f", 0.4085, 0, 0], ["Mg", "3g", 0.7656, 0, 0.5], ["Au", "1a", 0, 0, 0], ["Tl", "2d", "1/3", "2/3", 0.5]], "relaxed_in": "r²SCAN", "starting_structure": "a calculated one from the Open Quantum Materials Database"}, "ground_state": {"method": "r²SCAN", "program": "dft", "energy_above_hull_meV_per_atom": 0, "magnetic_order": "antiferromagnetic"}, "notes_on_the_results": {"notes": ["The parameters are for atoms at rest. Velocities are for the γ ray of 77.3 keV. The splitting has the sign of eQVzz, for the ground level's tabulated quadrupole moment Q of +547 mb (Stone, IAEA, INDC(NDS)-0833, 2021).", "At Au the isomer shift comes out as +5.54 mm/s.", "At Au, a coarser mesh of k-points changes the quadrupole splitting by 0.08 mm/s.", "So its gradient, in 10²¹ V/m², isn't given as a value: Vzz = +1.13 at right angles to c and η = 0.22.", "At Au the calculation gives a contact hyperfine field of size 9.8 T.", "By Löwdin's projections in the DFT code, Au's d orbitals hold 9.68 electrons, and dxy + dx²−y² − (dxz + dyz)/2 − dz² is +0.02, with z along the axis of Vzz. These counts move charge from anions to cations, so they compare only between sites with like neighbours, and to about 0.03 electron. A positive imbalance makes Vzz more positive, but uneven p orbitals, which aren't counted, often outweigh it.", "The isomer shift is against a source in Pt, from the density at the nucleus by a straight line that is fitted to the measured shifts of 12 sites. It misses those by nearly a fifth of their range, so the shift isn't given as a value."]}, "run_times": {"this_property": ["r²SCAN single point with electric field gradients (18 atoms, 576 k-points, spin-polarised): 9.1 min on 16 vCPUs (Intel Xeon).", "r²SCAN single point with electric field gradients on a coarser k-mesh as a check (18 atoms, 240 k-points, spin-polarised): 3.8 min on 16 vCPUs (Intel Xeon).", "r²SCAN single point (18 atoms, 240 k-points, spin-polarised): 4.3 min on 16 vCPUs (Intel Xeon).", "Together these used 4.6 vCPU-hours."]}}